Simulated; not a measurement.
{"formula": "Sc3Pd2Zn4", "space_group": "C2/m", "property": "orbital make-up of the electronic states", "method": {"name": "r²SCAN, with Löwdin's projections of the states", "program": "our DFT code", "known_error": "In our tests on 61 crystals, our DFT code and VASP agreed within 0.05 eV on a centre and 1 point on a share nine times in ten, but another choice of orbitals often changes a share by 10 to 60% of itself, and typically moves a centre by 0.1 eV, or by 0.3 for an early metal's d and 0.7 for a metal's p."}, "notes": ["Our DFT code projects the states on free atoms' orbitals, made orthogonal by Löwdin's method, and our own script averages over energy, so counts and shares are approximate.", "A shell's centre is the mean energy of the middle 80% of its filled states, over all its element's atoms, and its marks are the means around their 10% and 90% points. Its count includes its share of the bonds, so a formally empty shell has one too.", "In our tests against measurement (in arXiv:1505.05245 and arXiv:2007.11150), r²SCAN put the d states of Zn and Cd 1.6 to 3.2 eV too high.", "Energies are from the Fermi level, and states are counted down to −12 eV, or −17 for Sc 3d and Zn 3d. A shell may have gaps between its marks, so its centre is a mean and needn't be a level. Weight in a distant band can pull a mark far out, and the centre too.", "Densities of states are of both spins, and are converged to about 5%, except beside narrow peaks and in dips. Those at the Fermi level are averaged over about 0.1 eV, so beside a steep edge they take in its tail.", "The rest of the states lies in shells that aren't named, such as most elements' outer s, or in no orbital, as between the atoms. Most metals' empty p shells aren't projected on, so their neighbours' counts and shares take in part of that weight.", "The d shell of Sc is wide enough to take in part of the neighbours' states, so its weight in the filled states and at the Fermi level can be too high."], "values": {"filled_shells": {"Sc 3d": {"electrons_per_atom": 2.1, "centre_eV": -1.8, "lower_mark_eV": -5.1, "upper_mark_eV": -0.2}, "Pd 4d": {"electrons_per_atom": 9.4, "centre_eV": -3.38, "lower_mark_eV": -4.8, "upper_mark_eV": -2.2}, "Zn 3d": {"electrons_per_atom": 9.9, "centre_eV": -7.38, "lower_mark_eV": -7.7, "upper_mark_eV": -7.1}}, "states_at_the_fermi_level_per_eV_per_atom": 0.62, "mean_states_per_eV_per_atom_in_ranges_from_the_fermi_level": {"−1.5 to 0 eV": 0.53, "−0.3 to 0 eV": 0.57, "0 to 0.3 eV": 0.54, "0 to 1.5 eV": 0.58}, "shares_at_the_fermi_level_percent": {"Sc 3d": 59, "Pd 4d": 6, "Zn 3d": 1, "the rest": 34}, "states_at_the_fermi_level_per_eV_per_atom_of_its_element": {"Sc 3d": 1.09, "Pd 4d": 0.17, "Zn 3d": 0.01}}, "structure": {"cell": {"a": 8.227, "b": 4.634, "c": 8.124, "beta": 97.99}, "sites": [["Sc", "2a", 0, 0, 0], ["Sc", "4i", 0.3736, 0, 0.2809], ["Pd", "4i", 0.282, 0, 0.6129], ["Zn", "4i", 0.0557, 0, 0.3623], ["Zn", "4i", 0.3193, 0, 0.9279]], "relaxed_in": "r²SCAN", "starting_structure": "a calculated one from the Alexandria database"}, "ground_state": {"method": "r²SCAN", "program": "our DFT code", "energy_above_hull_meV_per_atom": 85, "magnetic_order": "none"}, "notes_on_the_results": {"notes": ["Within 1.5 eV of the Fermi level the density of states, per eV and atom and averaged over about 0.1 eV, is highest (0.90) at +1.35 eV. Within 1.5 eV of the Fermi level it is lowest (0.38) at +0.60 eV."]}, "run_times": {"this_property": ["Our DFT code, r²SCAN single point with density of states (9 atoms, 405 k-points, 2,048-point k-mesh for the density of states): 30 s on 16 vCPUs (AMD EPYC)."]}}